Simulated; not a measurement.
{"formula": "CuGaS2", "space_group": "I-42d", "property": "surface energy and band edges", "of": {"face": "(1 0 2)", "termination": "CuGaS2, with CuGaS2 at 1.87 Å beneath it as cut"}, "method": {"name": "r²SCAN on a slab, with HSE06 for the band edges that are marked so", "program": "dft", "known_error": "In our tests on ten faces, ionisation energies were on average 0.4 eV off in HSE06 and 0.8 in r²SCAN, and up to 1.1 and 1.7 too low (MgO), and seven faces' affinities 0.3 and 0.4 eV off on average, and up to 0.9 and 1.2; the surface energy is untested."}, "notes": ["The band edges are the crystal's own, and leave out the face's states in the gap.", "The cut breaks 5.0 Cu–S (2.29 Å) and 5.0 Ga–S (2.29 Å) bonds per nm², for the two new faces together.", "The slab is bare and stoichiometric. A learned potential (PET-OMat) chose its cut and starting positions, from which r²SCAN relaxed it, with its middle held. A reconstruction may have been missed.", "The remaining notes are on the crystal's structure and ground state.", "r²SCAN puts Cu's and Ag's filled d levels too high, so such a compound's gap is typically 0.6 to 1.1 eV too narrow, and can close."], "structure": {"cell": {"a": 5.319, "c": 10.513}, "sites": [["Cu", "4a", 0, 0, 0], ["Ga", "4b", 0, 0, 0.5], ["S", "8d", 0.2501, 0.25, 0.125]], "relaxed_in": "r²SCAN", "starting_structure": "a measured one from the Crystallography Open Database", "slab": {"atoms": 72, "thickness_A": 16.8, "surface_cell": {"a": 5.32, "b": 14.96, "gamma": 90.0}}}, "values": {"surface_energy_J_per_m2": 0.62, "ionisation_energy_eV": 5.31, "electron_affinity_eV": 4.06, "ionisation_energy_hse06_eV": 5.96, "electron_affinity_hse06_eV": 3.81, "gap_at_face_eV": 1.08, "filled_surface_states_above_valence_top_eV": 0.17, "tensile_surface_stress_averaged_over_directions_N_per_m": 0.3, "outer_atoms_move_out_from_slab_middle_A": {"S": {"least": 0.0, "greatest": 0.33}, "Ga": {"least": -0.62, "greatest": -0.45}, "Cu": -0.46}}, "ground_state": {"method": "r²SCAN", "program": "dft", "energy_above_hull_meV_per_atom": 0, "magnetic_order": "none"}, "run_times": {"this_property": ["The learned potential PET-OMat, first guess at the structure, which DFT may not use (8 atoms): 7 s on 4 vCPUs (AMD EPYC).", "The learned potential PET-OMat, screening and relaxations of candidate slabs, 3 runs (at most 128 atoms): from 40 s (1 face) to 5.0 min (13 faces) on 16 vCPUs, summing to 6.5 min.", "r²SCAN relaxation in a fixed cell, 6 runs (cell with vacuum): from 46 s (24 atoms, 12 k-points, 6 steps) to 12 min (72 atoms, 8 k-points, 5 steps) on 16 vCPUs (AMD EPYC), summing to 20 min.", "r²SCAN single point, 7 runs: from 5 s (8 atoms, 96 k-points) to 67 s (48 atoms, 3 k-points, cell with vacuum) on 4 vCPUs (AMD EPYC), summing to 2.5 min.", "r²SCAN single point, 6 runs (cell with vacuum): from 13 s (24 atoms, 16 k-points) to 1.9 min (72 atoms, 8 k-points) on 16 vCPUs (AMD EPYC), summing to 5.2 min.", "r²SCAN single point with band energies, 3 runs (cell with vacuum): from 73 s (40 atoms, 16 k-points, bands at 20 k-points) to 12 min (72 atoms, 8 k-points, bands at 18 k-points) on 16 vCPUs (AMD EPYC), summing to 15 min.", "r²SCAN single point with band energies, 2 runs (8 atoms, bands at 1 k-point): 3 s (75 k-points) and 4 s (5×5×5 k-mesh) on 4 vCPUs (AMD EPYC).", "HSE06 single point, 4 runs: from 55 s (8 atoms, 5×5×5 k-mesh) to 27 min (48 atoms, 3 k-points, cell with vacuum) on 16 vCPUs, summing to 34 min.", "Together these used 22 vCPU-hours.", "These runs were for 3 cuts of its faces together."]}}